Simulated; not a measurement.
{"formula": "ZnMnF4", "space_group": "P2_1/c", "property": "band gap and magnetic moments under pressure", "method": {"name": "r²SCAN+U (U = 1.7 eV on Mn), from cells of slightly less and more volume with the shape and atoms relaxed, at 0 K", "program": "dft", "known_error": "In our tests of r²SCAN on nine mostly stiff crystals without moments, the gap's dE/d ln V was on average 1.0 eV from the measured one and its dE/dP 7 meV per GPa, though a soft crystal's error per GPa can be many times that, and those tests say nothing of a magnet's slopes."}, "notes": ["The remaining notes are on the crystal's structure and ground state.", "In our tests on five chlorides and bromides, the gap in r²SCAN with a U was up to 1.5 eV too narrow. We have tested no fluoride, whose gap may be several eV too narrow.", "r²SCAN+U can choose the wrong magnetic order, or give one to a crystal that really has none."], "caution": "Some of these results are doubtful; see the notes after them.", "structure": {"cell": {"a": 5.746, "b": 4.818, "c": 5.751, "beta": 111.73}, "sites": [["Zn", "2a", 0, 0, 0], ["Mn", "2d", 0.5, 0, 0.5], ["F", "4e", 0.1423, 0.2031, 0.3387], ["F", "4e", 0.3416, 0.6808, 0.6387]], "relaxed_in": "r²SCAN+U (U = 1.7 eV on Mn)", "starting_structure": "a calculated one from the Alexandria database"}, "values": {"gap_slope_with_pressure_meV_per_GPa": -9.6, "gap_slope_with_log_volume_eV": 0.97, "least_direct_gap_slope_with_log_volume_eV": 0.72, "log_moment_slope_with_log_volume": 0.04, "hydrostatic_bulk_modulus_GPa": 100}, "ground_state": {"method": "r²SCAN+U", "program": "dft", "energy_above_hull_meV_per_atom": 3, "band_gap_eV": 3.26, "magnetic_order": "antiferromagnetic"}, "notes_on_the_results": {"notes": ["With 2% less and more volume (steps of 0.02 in ln V), and the shape and atoms relaxed, in the same magnetic order, the pressure changes by +2.04 and −1.97 GPa, which is a bulk modulus of 100 GPa. Each 1% of volume changes a by 0.43%, b by 0.28% and c by 0.43%, and the angles too.", "The r²SCAN+U gap changes by −19 meV when squeezed and by +19 meV when stretched, so dE/d ln V is 0.97 eV and dE/dP is −9.6 meV per GPa.", "The least direct gap changes by −11 meV when squeezed and by +18 meV when stretched, so its dE/d ln V is 0.72 eV and its dE/dP is −7.1 meV per GPa. The two sides differ, so that slope is rough.", "The integral of the spin density's size, which is 0.82 μB per atom, changes by −0.08% when squeezed and by +0.09% when stretched, so d ln m/d ln V is 0.04.", "A slope of under 1 eV in the volume is within the method's error, so even its sign is unsure."]}, "run_times": {"this_property": ["r²SCAN+U relaxation in a fixed cell, 9 runs (24 atoms, 144 k-points, spin-polarised): from 25 s (3 steps) to 52 s (4 steps) on 16 vCPUs (AMD EPYC), summing to 5.7 min.", "r²SCAN+U single point with band energies, 3 runs (24 atoms, 144 k-points, bands at 43 k-points, spin-polarised): 20 to 29 s each on 16 vCPUs (AMD EPYC), summing to 73 s.", "Together these used 1.8 vCPU-hours."]}}